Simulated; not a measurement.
{"formula": "CaMg6MnO8", "space_group": "P4/mmm", "property": "Bader charges", "method": {"name": "r²SCAN+U (U = 1.7 eV on Mn), with Bader's analysis of the density", "program": "our DFT code", "known_error": "In our tests on over 100 crystals, our DFT code's and VASP's mean charges of an element differed by 0.01 e in the median, and by about 0.3 e at most, in perchlorates, where our DFT code's match a calculation with all the electrons."}, "notes": ["Sites are numbered by element in the order of the structure's list, and are given only where an element's atoms differ by 0.05 e or more.", "A Bader charge is not an oxidation state: in a salt it's usually smaller, and in an alloy it also counts how the atoms share the space.", "Our own script averages the atoms' charges, and gives any maximum of the density on a bond between two like atoms of a non-metal or metalloid to those atoms.", "The remaining notes are on the crystal's structure and ground state.", "In our tests on oxides of divalent Mn or Ni, the gap in r²SCAN with a U was mostly too narrow, by up to 1.8 eV.", "r²SCAN+U can choose the wrong magnetic order, or give one to a crystal that really has none."], "caution": "The crystal's structure or ground state is in some doubt; see the notes after the results.", "values": {"mean_charges_e": {"Ca": 1.48, "Mg": 1.75, "Mn": 1.46, "O": -1.68}, "charges_of_unlike_sites_e": {"O1": -1.66, "O2": -1.65, "O3": -1.65, "O4": -1.75}, "mean_basin_volumes_Å3": {"Ca": 9.6, "Mg": 4.8, "Mn": 9.0, "O": 14.6}}, "structure": {"cell": {"a": 4.354, "c": 8.642}, "sites": [["Ca", "1a", 0, 0, 0], ["Mg", "1c", 0.5, 0.5, 0], ["Mg", "1d", 0.5, 0.5, 0.5], ["Mg", "4i", 0, 0.5, 0.2548], ["Mn", "1b", 0, 0, 0.5], ["O", "2e", 0, 0.5, 0.5], ["O", "2f", 0, 0.5, 0], ["O", "2g", 0, 0, 0.2577], ["O", "2h", 0.5, 0.5, 0.2512]], "relaxed_in": "r²SCAN+U (U = 1.7 eV on Mn)", "starting_structure": "a calculated one from the Materials Project"}, "ground_state": {"method": "r²SCAN+U", "program": "our DFT code", "energy_above_hull_meV_per_atom": 94, "magnetic_order": "antiferromagnetic"}, "notes_on_the_results": {"notes": ["The remaining notes are on the crystal's structure and ground state.", "Another structure of this formula, one from the Materials Project in space group P4/mmm too but with its atoms arranged differently, lies 19 meV per atom below the crystal."]}, "run_times": {"this_property": ["Our DFT code, r²SCAN+U single point with Bader charges (32 atoms, 108 k-points, spin-polarised): 36 s on 16 vCPUs (Intel Xeon)."]}}